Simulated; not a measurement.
{"material": "amorphous Si₂N₂O", "defect": "Br in place of O", "method": "These results are calculated by density functional theory, in the hybrid HSE06 unless a key names another functional. The film is modelled by 6 periodic cells, with no surface, which were chosen from 32 for a low energy, a wide gap and few dangling bonds. First the learned potential PET-MAD-S 1.6 quenched 1 from the melt at about 60 K/ps, with springs to keep hot anions from pairing; learned NEP potentials quenched 5 from the melt at about 4 K/ps and a chosen density, with springs against gas molecules, and the learned PET-MAD-S 1.6 annealed those. r²SCAN then aged each by keeping whichever of over 100 local disturbances lowered it, and r²SCAN+rVV10 relaxed it to zero stress. Plain r²SCAN then relaxed its atoms once more. Each site is a random O atom of a cell. The film only relaxes about the defect, and isn't melted or annealed with it, so an impurity that was there during growth may be bonded otherwise. Our plane-wave PAW DFT code relaxed each charge at fixed volume and spin, first in r²SCAN (500 eV) from distorted starts and from the neighbouring charges' structures, and then in HSE06 (450 eV) from the best of those, at the k-point (¼, ¼, ¼), with Γ too for the band edges. Spin–orbit coupling and zero-point motion are left out. Charged cells have Kumagai and Oba's correction, and vertical levels that of Gake et al., both in our own code, with the film's dielectric constants from perturbation theory in r²SCAN, at Γ in one to three of its cells.", "known_error": "In our tests, mostly on vacancies, H and main-group guests in oxides and nitrides, a site's thermodynamic level in HSE06 moved by 0.05 eV in VASP at the same structures (root mean square), by 0.2 in a cell four times as large, and by 0.2 with 60% more starts, which moved a mean of six sites by 0.1. Most hardly moved, and a few by 1 eV or more. Those starts moved HSE06's vertical levels by 0.4 eV, and formation energies in both HSE06 and r²SCAN by 0.2, apart from two sites in Si₃N₄. Where we compared them, HSE06's gaps of such cells lay from about 1.5 eV under measured ones (SiO₂ and AlN) to about 1 over (Nb₂O₅), so whether a level near an edge is in a real film's gap isn't settled.", "check_against_measurements": "We found no measured level of an identified defect in an amorphous nitride. In HSE06, eleven vertical levels in amorphous oxides were 0.9 eV from measured absorption, photoemission and detrapping energies (root mean square), which misses our bar of 0.6, though an absorption also has the attraction that these leave out. The error in a change was 1.2 eV, against 2.1 for predicting none. HSE06's thermodynamic levels in two silicate glasses failed against redox potentials in melts: under 80% of pairs were in order, and changes were worse than predicting none. A melt compensates each charge and these cells don't, and the errors follow the defect's charge, by about 1 eV for each unit.", "definitions": "A level is the Fermi level at which two relaxed charges are equal in energy, whatever barrier lies between them. A vertical level keeps the atoms of its first charge, and has no attraction between electron and hole. Each method's edges are its own highest filled and lowest empty levels of the same cell with nothing added. They can be tail states, and they and the film's own traps can lie on the miscoordinated atoms that a fast quench leaves. U is the level at which a charge gains an electron less that at which it loses one. It is given only at sites where every carrier is on or beside the defect, so its mean needn't be the difference of the mean levels. A carrier counts as spread if under about half of it lies in a sphere of 15 atoms' volume. So small a cell can't hold a shallow, hydrogen-like state. A state with no unpaired electron is spin-restricted. Each method has its own state of each charge, which is the lowest that it found, except that one with a spread carrier has to be 0.7 eV lower to count, and one with a carrier trapped elsewhere 0.5 eV. Charges that weren't tried can be lower, as the film itself can trap further carriers. A bond is any contact within 0.45 Å of the covalent radii's sum that no third atom bridges at over 80°. Formation energies have the Fermi level at the method's own valence edge, and exchange atoms with solid Br₂ and O₂ molecules. They leave out what the glass itself gained, where undoing the defect shows a gain. An atom's spin or share is that in its Voronoi cell.", "charges_tried": ["+1", "0", "−1"], "site": "2 of 6", "place_angstrom": [9.15, 7.69, 3.39], "bonds_of_the_O_that_was_there_in_r2scan": "Si at 1.61, Si at 1.64 Å", "the_host_cells_atoms_by_number_of_bonds_in_r2scan": {"N": {"3": 44}, "O": {"2": 21, "3": 1}, "Si": {"4": 43, "5": 1}}, "structure_before_relaxing_made_from_the_r2scan_host": {"lattice_angstrom": [[11.263, -0.016, 0.034], [-0.017, 10.903, 0.056], [0.034, 0.056, 10.665]], "positions_angstrom": {"N1": [6.02, 0.72, 3.54], "N2": [8.65, 7.94, 7.77], "N3": [4.71, 7.51, 4.01], "N4": [7.74, 3.04, 8.18], "N5": [6.32, 3.41, 5.76], "N6": [2.37, 7.29, 5.45], "N7": [6.5, 10.7, 0.97], "N8": [9.62, 5.68, 1.91], "N9": [10.69, 3.6, 8.2], "N10": [6.73, 6.62, 5.93], "N11": [1.25, 10.53, 1.09], "N12": [2.36, 8.03, 0.31], "N13": [1.79, 3.39, 8.07], "N14": [4.74, 6.95, 9.86], "N15": [2.64, 7.97, 8.29], "N16": [6.69, 5.69, 8.48], "N17": [4.61, 8.49, 6.54], "N18": [7.08, 6.24, 0.83], "N19": [3.99, 10.61, 2.2], "N20": [11.16, 1.14, 9.6], "N21": [6.16, 3.87, 10.51], "N22": [10.05, 3.63, 3.53], "N23": [0.13, 8.1, 6.72], "N24": [7.45, 0.67, 6.04], "N25": [9.88, 1.01, 4.5], "N26": [3.45, 3.3, 0.99], "N27": [0.91, 2.76, 0.24], "N28": [10.05, 10.53, 7.37], "N29": [9.3, 9.41, 5.38], "N30": [0.41, 9.38, 9.29], "N31": [7.08, 8.58, 10.02], "N32": [9.05, 10.04, 9.87], "N33": [0.37, 3.45, 5.36], "N34": [3.88, 5.75, 7.33], "N35": [4.93, 4.99, 4.56], "N36": [2.87, 6.47, 2.73], "N37": [0.07, 6.18, 4.13], "N38": [4.34, 9.75, 10.13], "N39": [4.14, 2.52, 3.79], "N40": [4.3, 4.11, 8.98], "N41": [4.5, 10.82, 5.25], "N42": [9.05, 2.83, 6.14], "N43": [6.81, 9.15, 4.66], "N44": [0.33, 7.7, 1.61], "O45": [0.87, 5.58, 6.73], "O46": [2.13, 9.99, 6.81], "O47": [8.67, 4.71, 10.08], "O48": [5.34, 8.25, 1.4], "O49": [2.15, 9.01, 3.32], "O50": [10.62, 1.09, 1.84], "O51": [9.45, 7.24, 10.31], "O52": [1.65, 5.37, 0.57], "O53": [4.24, 11.06, 7.78], "O54": [6.55, 0.19, 8.98], "O55": [7.66, 3.94, 2.01], "O56": [3.64, 3.22, 6.32], "O57": [5.13, 4.85, 2.14], "O58": [8.9, 5.35, 7.1], "O59": [8.79, 10.11, 2.89], "O60": [8.21, 1.54, 2.19], "O61": [2.38, 0.68, 3.57], "O62": [4.5, 1.57, 9.88], "O63": [5.68, 2.27, 1.63], "O64": [7.86, 5.13, 4.17], "O65": [1.39, 3.97, 2.74], "Si66": [9.17, 3.78, 7.54], "Si67": [4.98, 9.83, 1.1], "Si68": [5.76, 7.96, 5.31], "Si69": [3.78, 10.08, 6.59], "Si70": [7.27, 4.25, 9.29], "Si71": [7.35, 10.28, 10.2], "Si72": [10.47, 6.95, 2.75], "Si73": [2.31, 10.43, 2.49], "Si74": [4.16, 0.69, 3.67], "Si75": [7.44, 2.35, 6.53], "Si76": [3.55, 8.22, 9.74], "Si77": [7.74, 6.49, 7.34], "Si78": [1.84, 6.79, 1.35], "Si79": [8.65, 8.37, 9.45], "Si80": [8.77, 5.95, 0.44], "Si81": [2.97, 7.76, 3.92], "Si82": [6.52, 4.7, 1.21], "Si83": [4.6, 3.12, 10.29], "Si84": [6.26, 10.78, 5.0], "Si85": [4.7, 3.4, 5.12], "Si86": [1.82, 3.86, 1.15], "Si87": [3.39, 7.29, 6.86], "Si88": [8.44, 8.99, 4.02], "Si89": [8.8, 4.58, 2.96], "Si90": [10.44, 10.63, 9.03], "Si91": [3.3, 4.08, 7.65], "Si92": [0.54, 2.77, 9.19], "Si93": [6.69, 1.04, 2.08], "Si94": [9.17, 0.13, 5.87], "Si95": [4.92, 0.19, 9.16], "Si96": [4.42, 5.98, 3.3], "Si97": [4.96, 5.7, 8.7], "Si98": [6.57, 5.06, 5.15], "Si99": [0.39, 1.11, 0.57], "Si100": [9.43, 0.71, 2.86], "Si101": [6.05, 7.44, 0.16], "Si102": [0.29, 4.42, 3.88], "Si103": [0.62, 4.0, 6.96], "Si104": [0.92, 8.96, 0.34], "Si105": [0.73, 6.83, 5.68], "Si106": [1.29, 8.92, 7.8], "Si107": [9.85, 8.82, 6.84], "Si108": [4.48, 3.11, 2.29], "Si109": [10.15, 2.64, 4.91], "Br110": [9.15, 7.69, 3.39]}}, "gap_in_hse06_ev": 4.63, "gap_in_r2scan_ev": 3.67, "levels": [{"charges": "+1/0", "above_valence_edge_in_hse06_ev": 1.98, "below_conduction_edge_in_hse06_ev": 2.64, "above_valence_edge_in_r2scan_ev": 1.12}, {"charges": "0/−1", "above_valence_edge_in_hse06_ev": 1.97, "below_conduction_edge_in_hse06_ev": 2.66, "above_valence_edge_in_r2scan_ev": 1.35}, {"charges": "+1/−1", "above_valence_edge_in_hse06_ev": 1.98, "below_conduction_edge_in_hse06_ev": 2.65, "above_valence_edge_in_r2scan_ev": 1.24}], "vertical_levels": [{"from_charge": "+1", "to_charge": "0", "above_valence_edge_in_hse06_ev": 4.36, "below_conduction_edge_in_hse06_ev": 0.27}, {"from_charge": "0", "to_charge": "−1", "above_valence_edge_in_hse06_ev": 3.0, "below_conduction_edge_in_hse06_ev": 1.63}], "u_by_charge_in_hse06_ev": {"0": -0.01}, "states_in_hse06": [{"charge": "+1", "unpaired_electrons": 0, "lowest_of_the_charges_tried_at_fermi_levels": "below 1.98 eV", "formation_energy_in_r2scan_ev": 4.84, "correction_included_in_hse06_ev": 0.4, "bonds_of_the_added_Br": "Si at 2.14, Si at 2.40 Å", "unpaired_electrons_tried_in_either_method": [0], "starts": {"HSE06": 1, "r²SCAN": 8}, "largest_force_ev_per_angstrom": 0.017, "relaxed_positions_of_atoms_that_moved_over_0.15_angstrom": {"N8": [9.71, 5.54, 1.82], "N41": [4.4, 10.94, 5.32], "N43": [6.65, 9.28, 4.87], "O59": [8.7, 10.23, 3.01], "O64": [7.89, 4.96, 4.17], "Si72": [10.67, 6.74, 2.59], "Si84": [6.14, 10.92, 5.12], "Si88": [8.18, 9.26, 4.19], "Br110": [8.42, 7.51, 2.99]}}, {"charge": "0", "unpaired_electrons": 1, "carriers": "on or beside the defect", "formation_energy_in_r2scan_ev": 5.96, "bonds_of_the_added_Br": "Si at 2.19 Å", "shortest_new_or_shortened_unbridged_contacts_between_the_films_cations": ["Si72–Si88 at 2.32 Å"], "atoms_with_most_spin": [{"atom": "N43", "spin": 0.71, "from_the_added_atom_angstrom": 2.7, "bonds": "Si at 1.67, Si at 1.69 Å"}, {"atom": "Br110", "spin": 0.15}], "unpaired_electrons_tried_in_either_method": [1], "starts": {"HSE06": 1, "r²SCAN": 16}, "largest_force_ev_per_angstrom": 0.028, "relaxed_positions_of_atoms_that_moved_over_0.15_angstrom": {"N1": [6.0, 0.53, 3.58], "N8": [9.54, 5.91, 2.04], "N17": [4.45, 8.5, 6.65], "N27": [1.06, 2.76, 0.14], "N41": [4.39, 10.92, 5.33], "N43": [6.66, 9.26, 5.43], "O50": [10.76, 1.45, 1.83], "O52": [1.81, 5.36, 0.52], "O59": [9.85, 10.05, 2.68], "O60": [8.28, 1.24, 2.26], "O63": [5.83, 2.27, 1.74], "Si68": [5.65, 7.94, 5.51], "Si72": [10.64, 7.04, 2.79], "Si84": [6.17, 10.86, 5.18], "Si88": [9.46, 8.83, 3.67], "Si100": [9.71, 0.75, 2.82], "Br110": [7.42, 8.32, 3.05]}}, {"charge": "−1", "unpaired_electrons": 0, "carriers": "on or beside the defect", "lowest_of_the_charges_tried_at_fermi_levels": "above 1.98 eV", "formation_energy_in_r2scan_ev": 7.31, "correction_included_in_hse06_ev": 0.11, "bonds_of_the_added_Br": "Si at 2.16 Å", "shortest_new_or_shortened_unbridged_contacts_between_the_films_cations": ["Si72–Si88 at 2.31 Å"], "unpaired_electrons_tried_in_either_method": [0, 2], "starts": {"HSE06": 1, "r²SCAN": 26}, "largest_force_ev_per_angstrom": 0.027, "relaxed_positions_of_atoms_that_moved_over_0.15_angstrom": {"N1": [5.97, 0.53, 3.61], "N8": [9.54, 5.89, 2.03], "N15": [2.48, 7.87, 8.33], "N17": [4.41, 8.48, 6.67], "N24": [7.47, 0.82, 6.03], "N27": [1.06, 2.75, 0.13], "N29": [9.35, 9.37, 5.24], "N41": [4.34, 10.91, 5.32], "N42": [9.06, 2.98, 6.12], "N43": [6.7, 9.29, 5.52], "O48": [5.21, 8.21, 1.32], "O50": [10.75, 1.46, 1.82], "O52": [1.83, 5.36, 0.53], "O59": [9.94, 10.06, 2.7], "O60": [8.27, 1.18, 2.27], "O63": [5.84, 2.26, 1.76], "Si68": [5.69, 8.04, 5.55], "Si72": [10.64, 7.04, 2.79], "Si84": [6.16, 10.78, 5.21], "Si88": [9.46, 8.83, 3.65], "Si93": [6.69, 0.9, 2.18], "Si100": [9.72, 0.74, 2.83], "Br110": [7.52, 8.34, 2.83]}}]}